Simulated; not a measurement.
{"formula": "Na2HgGeS4", "space_group": "I-4", "property": "spin–orbit splittings at the band edges", "method": {"name": "r²SCAN with spin–orbit coupling", "program": "dft", "known_error": "In our tests on 11 semiconductors with no atom heavier than tellurium, r²SCAN's split-off energies were typically 5% under the measured ones (in Carrier and Wei, arXiv:cond-mat/0403409), while its gaps are usually too narrow, and its spin splittings have had only one test against measurement (Sakano et al., arXiv:1205.3005)."}, "notes": ["The bands, and so the gap, were made self-consistent with spin–orbit coupling, with no atom moved.", "The remaining notes are on the crystal's structure and ground state.", "The gap in r²SCAN+rVV10 is typically 20 to 30% too narrow, by our tests."], "values": {"r²SCAN_gap_without_the_coupling_eV": 2.37, "r²SCAN_gap_with_the_coupling_eV": 2.36, "valence_top_at": "Γ", "conduction_bottom_at": "Γ", "valence_spin_splitting_meV": 0, "valence_spin_splitting_coefficient_α_eV_Å": "under 0.05", "conduction_spin_splitting_meV": 0, "conduction_spin_splitting_coefficient_α_eV_Å": "under 0.05"}, "structure": {"cell": {"a": 6.429, "c": 9.467}, "sites": [["Na", "2a", 0, 0, 0], ["Na", "2c", 0, 0.5, 0.25], ["Hg", "2b", 0, 0, 0.5], ["Ge", "2d", 0, 0.5, 0.75], ["S", "8g", 0.2008, 0.2819, 0.6304]], "relaxed_in": "r²SCAN+rVV10", "starting_structure": "a calculated one, made by putting other elements into a structure from the Materials Project or the Crystallography Open Database and relaxing it with the learned potential PET-OMat"}, "ground_state": {"method": "r²SCAN+rVV10", "program": "dft", "energy_above_hull_meV_per_atom": 31, "magnetic_order": "none"}, "notes_on_the_results": {"notes": ["Without the coupling, neither edge is a threefold level that lies clear of the other bands, so no split-off energy is given.", "Spins at the valence edge: the band's two branches lie within 1 meV of each other. Near Γ they have no splitting that is linear in k, or one with a coefficient under 0.05 eV Å.", "Spins at the conduction edge: the band's two branches lie within 1 meV of each other. Near Γ they have no splitting that is linear in k, or one with a coefficient under 0.05 eV Å. The fit gives about 0.010, which is too small to be resolved here.", "The remaining notes are on the crystal's structure and ground state.", "The crystal's relaxation began in space group C2 with 8 atoms in the primitive cell, and ended within 0.03 Å of the higher symmetry of space group I-4."]}, "run_times": {"this_property": ["r²SCAN single point, 2 runs (8 atoms): 9 s (48 k-points) and 28 s (192 k-points) on 4 vCPUs (Intel Xeon).", "r²SCAN single point with band energies, 2 runs (8 atoms, 48 k-points): 10 s (bands at 26 k-points) and 38 s (bands at 128 k-points) on 4 vCPUs (Intel Xeon).", "r²SCAN+SOC single point with band energies (8 atoms, 48 k-points, with a search for the band edges over many further k-points): 25 s on 16 vCPUs (Intel Xeon).", "Together these used 12 vCPU-minutes."]}}